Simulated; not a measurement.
{"subject": "Diffusion of F as an interstitial along the (111) twin boundary of NiSi (MnP type)", "series": ["Interstitials diffusing along the (111) twin boundary of NiSi (MnP type), in which the moving element changes", "Diffusion of F as an interstitial along grain boundaries of NiSi (MnP type), in which the boundary changes"], "method": "Plane-wave PAW r²SCAN, at a cutoff of 570 eV, with no spin–orbit coupling, zero-point energy, tunnelling or entropy. The periodic cell has 240 sites and one defect, 10.1 Å from its images. Its size is fixed, as are the atoms at its second boundary, 12.7 Å away. The perfect crystal's cell has 96 sites, and meshes that are about as dense. A learned potential proposed the defect's forms and the hops between them, some of several atoms at once, within about 4.5 Å of the boundary. An optimiser of ours then relaxed on r²SCAN's forces the forms that might be lowest, and the forms and saddles of the lowest routes, aiming at 0.03 eV/Å, on 4 k-points and with a Gaussian smearing of 0.25 eV. Those runs had no spin. Hops in which atoms pass from site to site in a ring round the cell, or that take an antisite about half its width from the rest of the defect, were left out. Each relaxed hop was traced from end to end, in steps that move no atom by more than about 1 Å, so a short one may have no points but its ends and its top. No frequencies were calculated. Each energy is a single point on 21 k-points, with a search for lower electronic states, extrapolated from a smearing of 0.15 eV. There the program solves a few k-points and interpolates to the rest, and the search's trials take a coarser mesh. The other methods are such single points on r²SCAN's deciding structures, on 21 k-points, scaled to their own volume of NiSi: PBEsol (510 eV, lengths × 0.9978) and RPBE (510 eV, lengths × 1.0162). Lengths, charges and moments are r²SCAN's. A route is a chain of hops that carries F on without end, at least partly along the named direction, and its migration barrier is its highest point over that defect's lowest form. Each migration barrier counts from the lowest state in its own cell, so where the boundary binds the mover it can have a higher one than the crystal and still carry more.", "known_errors": "In random cases without a gap, a second search, twice as hard and on another potential, changed the easiest direction's value by 0.03 eV on average (2% of the mean value), and by over 0.1 eV in 4 of 32, and the other direction's by 0.02 eV on average (1% of the mean value), and by over 0.1 eV in 3 of 32. In tests, mostly of metals' grain boundaries, a new search in a cell of about twice the area changed the easiest direction's value by 0.15 eV on average (8% of the mean value), and by over 0.1 eV in 7 of 12, and the other direction's by 0.13 eV on average (6% of the mean value), and by over 0.1 eV in 3 of 11. One ordered boundary or interface at 0 K isn't a real one, which is more disordered and has many routes.", "lab_check": "Too few measurements could be compared to pass or fail our migration barriers in conducting compounds. The mean error of r²SCAN was 1.56 eV for 3 loosely measured activation energies of guests in films of TiN (205% of their size, with all of ours too high). Such measurements disagree widely, and a film may have open gaps between its grains.", "clean_boundary": {"method": "r²SCAN", "crystal": "MnP type", "disorientation_deg": 83.43, "energy_J_m2": 0.748, "excess_volume_A": 0.21, "work_of_separation_J_m2": 3.09, "roomiest_hole_radius_A": 2.15, "roomiest_hole_radius_in_the_bulk_A": 1.93, "repeat_in_coincidence_cells": 1, "found_by": "A search of 1,863 trials on interatomic potentials, ranked by the learned PET-MAD, varied the grains' slide, the boundary's number of atoms and its repeat, at the crystal's composition. r²SCAN relaxed the lowest candidates, and this is the lowest of those that ended soundly, or the simplest that ties with it.", "parted_faces": "That work of separation is to the faces that its cut leaves. "}, "doubts": ["Some of these results are doubtful; see the notes after them."], "in_the_perfect_crystal": [{"defect": "F as an interstitial", "searched": {"PET-MAD": {"starts": 33, "forms": 4, "paths": 173}, "r²SCAN": {"forms": 4, "paths": 2, "further_tops_looked_at": 12}}, "forms": [{"form": "A", "F": {"neighbours_A": {"Si": [1.63], "Ni": [1.98, 2.13]}, "next_atom_beyond_those_A": 2.68, "Voronoi_volume_A3": 11.4, "Bader_charge_e": -0.93}, "atoms_between_sites": ["F", "Si"], "host_atoms_well_off_their_sites": 1, "over_the_lowest_form_eV": {"r²SCAN": 0.0}}, {"form": "B", "F": {"neighbours_A": {"Si": [1.8, 1.8]}, "next_atom_beyond_those_A": 2.52, "Voronoi_volume_A3": 12.0, "Bader_charge_e": -1.0}, "atoms_between_sites": ["F", "Ni"], "host_atoms_well_off_their_sites": 1, "over_the_lowest_form_eV": {"r²SCAN": 0.16}}, {"form": "C", "F": {"neighbours_A": {"Si": [1.68], "Ni": [2.05, 2.1]}, "next_atom_beyond_those_A": 2.68, "Voronoi_volume_A3": 11.5, "Bader_charge_e": -0.92}, "antisites": ["F on Si"], "atoms_between_sites": ["Si"], "host_atoms_well_off_their_sites": 1, "over_the_lowest_form_eV": {"r²SCAN": 0.19}}], "main_hops": [{"hop": 1, "between_forms": ["B", "B"], "atoms_that_move_A": [["F", 0.83]], "F_at_the_top": {"neighbours_A": {"Si": [1.72]}, "next_atom_beyond_those_A": 2.18, "Voronoi_volume_A3": 12.1, "Bader_charge_e": -0.96}, "top_over_its_two_ends_eV": {"r²SCAN": [0.08, 0.08]}, "top_over_the_lowest_form_eV": {"r²SCAN": 0.24}}, {"hop": 2, "between_forms": ["B", "C"], "atoms_that_move_A": [["F", 1.96], ["Ni", 1.77], ["Si", 1.07]], "F_at_the_top": {"neighbours_A": {"Si": [1.77, 1.77]}, "next_atom_beyond_those_A": 2.23, "Voronoi_volume_A3": 10.5, "Bader_charge_e": -1.02}, "top_over_its_two_ends_eV": {"r²SCAN": [0.52, 0.48]}, "top_over_the_lowest_form_eV": {"r²SCAN": 0.68}}], "lowest_route_in_any_direction": {"hops_in_a_repeat": 3, "repeat_A": 3.34, "highest_hop": 2, "migration_barrier_eV": {"r²SCAN": 0.68, "PBEsol": 0.47, "RPBE": 0.6}}}], "at_the_boundary": [{"defect": "F as an interstitial", "searched": {"PET-MAD": {"starts": 125, "forms": 54, "paths": 597}, "r²SCAN": {"forms": 5, "paths": 5, "further_tops_looked_at": 20}}, "forms": [{"form": "A", "F": {"height_A": 0.0, "neighbours_A": {"Si": [1.82, 1.82]}, "next_atom_beyond_those_A": 2.49, "Voronoi_volume_A3": 12.5}, "atoms_between_sites": ["F", "Ni"], "host_atoms_well_off_their_sites": 1, "over_the_lowest_form_eV": {"r²SCAN": 0.0}}, {"form": "B", "F": {"height_A": 0.0, "neighbours_A": {"Si": [1.76, 1.76], "Ni": [2.15]}, "next_atom_beyond_those_A": 2.97, "Voronoi_volume_A3": 13.2}, "over_the_lowest_form_eV": {"r²SCAN": 0.09}}, {"form": "C", "F": {"height_A": 0.76, "neighbours_A": {"Si": [1.68], "Ni": [2.05, 2.07]}, "next_atom_beyond_those_A": 2.56, "Voronoi_volume_A3": 11.9}, "over_the_lowest_form_eV": {"r²SCAN": 0.46}}, {"form": "D", "F": {"height_A": 0.0, "neighbours_A": {"Ni": [1.93, 1.93]}, "next_atom_beyond_those_A": 2.34, "Voronoi_volume_A3": 11.5}, "over_the_lowest_form_eV": {"r²SCAN": 0.61}}, {"form": "E", "F": {"height_A": 0.2, "neighbours_A": {"Si": [1.71, 1.75]}, "next_atom_beyond_those_A": 2.7, "Voronoi_volume_A3": 13.3}, "atoms_between_sites": ["F", "Si"], "host_atoms_well_off_their_sites": 1, "over_the_lowest_form_eV": {"r²SCAN": 1.19}}], "main_hops": [{"hop": 1, "between_forms": ["D", "C"], "atoms_that_move_A": [["F", 1.43]], "F_at_the_top": {"height_A": 0.27, "neighbours_A": {"Si": [1.78, 2.31], "Ni": [2.06, 2.22]}, "next_atom_beyond_those_A": 2.53, "Voronoi_volume_A3": 11.3}, "top_over_its_two_ends_eV": {"r²SCAN": [0.16, 0.31]}, "top_over_the_lowest_form_eV": {"r²SCAN": 0.77}}, {"hop": 2, "between_forms": ["E", "D"], "atoms_that_move_A": [["F", 1.8], ["Si", 1.07]], "F_at_the_top": {"height_A": 0.35, "neighbours_A": {"Si": [1.74, 1.84]}, "next_atom_beyond_those_A": 2.25, "Voronoi_volume_A3": 12.0}, "top_over_its_two_ends_eV": {"r²SCAN": [0.12, 0.7]}, "top_over_the_lowest_form_eV": {"r²SCAN": 1.31}}, {"hop": 3, "between_forms": ["C", "E"], "atoms_that_move_A": [["F", 3.61], ["Si", 1.15]], "F_at_the_top": {"height_A": 0.14, "neighbours_A": {"Si": [1.84, 1.96], "Ni": [2.05, 2.16]}, "next_atom_beyond_those_A": 2.65, "Voronoi_volume_A3": 11.1}, "top_over_its_two_ends_eV": {"r²SCAN": [0.96, 0.24]}, "top_over_the_lowest_form_eV": {"r²SCAN": 1.42}}], "lowest_route_along_[1-10]": {"hops_in_a_repeat": 3, "repeat_A": {"[1-10]": 1.83, "normal to [1-10]": 6.23}, "highest_hop": 3, "migration_barrier_eV": {"r²SCAN": 1.42, "PBEsol": 1.46, "RPBE": 1.29}}, "lowest_route_along_the_normal_to_[1-10]": {"hops_in_a_repeat": 3, "repeat_A": {"[1-10]": 1.83, "normal to [1-10]": 6.23}, "highest_hop": 3, "migration_barrier_eV": {"r²SCAN": 1.42, "PBEsol": 1.46, "RPBE": 1.29}}}], "result": {"in the perfect crystal": {"migration_barrier_eV": {"r²SCAN": 0.68, "PBEsol": 0.47, "RPBE": 0.6}}, "along [1-10]": {"migration_barrier_eV": {"r²SCAN": 1.42, "PBEsol": 1.46, "RPBE": 1.29}}, "along the normal to [1-10]": {"migration_barrier_eV": {"r²SCAN": 1.42, "PBEsol": 1.46, "RPBE": 1.29}}, "segregation_energy_eV_negative_if_bound": {"r²SCAN": -1.65, "PBEsol": -1.85, "RPBE": -1.5}, "easiest_top_over_the_lowest_state_in_the_perfect_crystal_eV": {"r²SCAN": -0.22, "PBEsol": -0.38, "RPBE": -0.21}, "easiest_direction_less_the_perfect_crystal_eV": {"r²SCAN": 0.75, "PBEsol": 1.0, "RPBE": 0.7}, "agreement": "The methods agree on the sign. In r²SCAN, PBEsol and RPBE the migration barrier is higher along the boundary. They span 0.30 eV, or 30% of the largest.", "with_the_segregation_energy_counted": {"about": "That difference plus the segregation energy is the change in the activation energy of the flux that this defect carries, while it's dilute and in equilibrium with the perfect crystal. A strongly bound one soon fills its sites, and then gains less. Another defect may carry more.", "easiest_direction_less_the_perfect_crystal_eV": {"r²SCAN": -0.9, "PBEsol": -0.85, "RPBE": -0.81}, "agreement": "The methods agree on the sign. In r²SCAN, PBEsol and RPBE that flux has a lower activation energy along the boundary. They span 0.09 eV, or 10% of the largest."}, "log10_rates": {"about": "The common logarithm of (kT/h) exp(−E/kT), per second, with that migration barrier as E. The prefactor is assumed, and entropies and correlation are left out, so it may be off by a few powers of ten. It's for a defect that is already there.", "at_100_C": {"easiest direction": {"r²SCAN": -6.3, "PBEsol": -6.8, "RPBE": -4.5, "spread": 2.3}, "perfect crystal": {"r²SCAN": 3.7, "PBEsol": 6.5, "RPBE": 4.8, "spread": 2.8}}, "at_400_C": {"easiest direction": {"r²SCAN": 2.5, "PBEsol": 2.2, "RPBE": 3.5, "spread": 1.3}, "perfect crystal": {"r²SCAN": 8.1, "PBEsol": 9.6, "RPBE": 8.7, "spread": 1.5}}}}, "structures": {"of": "F as an interstitial, at the boundary, relaxed in r²SCAN", "cell_A": [[10.3848, 6.2326, 0.0], [-7.9396, 6.2326, 0.0], [0.0, 0.0, 25.4229]], "boundary_at_z_A": 12.71, "symbols": "Ni Ni Si Si Ni Si Ni Si Si Ni Si Si Ni Si Ni Ni Si Si Ni Si Ni Si Si Ni Si Si Ni Si Ni Ni Si Si Ni Si Ni Si Si Ni Si Si Ni Si Ni Ni Si Ni Si Si Ni Si Ni Ni Si Ni Si Si Ni Si Ni Ni Si Ni Si Si Ni Si Ni Ni Si Ni Si Si Ni Si Ni Ni Si Si Ni Si Ni Si Ni Ni Si Ni Si Si Ni Si Ni Ni Si Ni Si Si Ni Si Ni Ni Si Ni Si Si Ni Si Ni Ni Ni Ni Si Ni Si Si Ni Si Ni Ni Si Ni Si Si Ni Si Ni Ni Si Ni Si Si Ni Si Ni Ni Si Ni Si Si Ni Si Ni Ni Si Si Ni Si Ni Si Ni Ni Si Ni Si Si Ni Si Ni Ni Si Ni Si Si Ni Si Ni Ni Si Ni Si Si Ni Si Ni Ni Ni Ni Si Ni Si Si Ni Si Ni Ni Si Ni Si Si Ni Si Ni Ni Si Ni Si Si Ni Si Ni Ni Si Ni Si Si Ni Si Ni Ni Si Si Ni Si Ni Si Ni Ni Si Ni Si Si Ni Si Ni Ni Si Ni Si Si Ni Si Ni Ni Si Ni Si Si Ni Si Ni Ni F", "lowest_form_A": [[-0.79, 5.01, 0.0], [0.1, 1.31, 0.0], [3.91, 1.01, 1.13], [-0.04, 3.24, 1.3], [2.18, 2.55, 1.3], [3.63, 4.26, 1.33], [1.4, 5.04, 1.55], [1.5, 0.35, 1.65], [1.5, 0.35, 23.77], [1.4, 5.04, 23.87], [3.63, 4.26, 24.09], [-0.04, 3.24, 24.12], [2.18, 2.55, 24.12], [3.91, 1.01, 24.29], [-2.62, 11.25, 0.0], [-1.73, 7.55, 0.0], [2.08, 7.24, 1.13], [-1.87, 9.48, 1.3], [0.35, 8.78, 1.3], [1.79, 10.5, 1.33], [-0.43, 11.27, 1.55], [-0.33, 6.58, 1.65], [-0.33, 6.58, 23.77], [-0.43, 11.27, 23.87], [1.79, 10.5, 24.09], [-1.87, 9.48, 24.12], [0.35, 8.78, 24.12], [2.08, 7.24, 24.29], [3.48, 11.25, 0.0], [4.38, 7.55, 0.0], [8.19, 7.24, 1.13], [4.24, 9.48, 1.3], [6.46, 8.78, 1.3], [7.9, 10.5, 1.33], [5.68, 11.27, 1.55], [5.78, 6.58, 1.65], [5.78, 6.58, 23.77], [5.68, 11.27, 23.87], [7.9, 10.5, 24.09], [4.24, 9.48, 24.12], [6.46, 8.78, 24.12], [8.19, 7.24, 24.29], [5.39, 0.02, 2.48], [4.41, 2.53, 2.75], [2.14, 2.18, 3.5], [0.43, 3.7, 3.66], [1.82, 5.48, 3.8], [4.28, 4.5, 3.88], [1.42, 0.01, 3.99], [-0.3, 1.54, 4.24], [3.55, 1.24, 4.97], [2.56, 3.75, 5.23], [0.31, 3.44, 5.95], [-1.4, 4.96, 6.17], [1.83, 0.49, 6.3], [2.46, 5.73, 6.39], [5.68, 1.26, 6.53], [3.98, 2.8, 6.7], [1.72, 2.49, 7.44], [0.74, 4.98, 7.71], [4.58, 4.7, 8.45], [2.85, 6.22, 8.71], [0.0, 1.74, 8.8], [2.46, 0.73, 8.87], [3.86, 2.5, 8.96], [2.15, 4.05, 9.18], [-0.13, 3.7, 9.95], [-1.1, 6.21, 10.24], [2.86, 5.85, 11.12], [2.84, 1.16, 11.14], [0.63, 1.96, 11.37], [4.28, 2.88, 11.26], [2.08, 3.66, 11.35], [0.4, 5.22, 11.57], [5.06, 1.17, 12.71], [5.1, 6.35, 12.71], [0.4, 5.22, 13.85], [4.28, 2.88, 14.17], [2.08, 3.66, 14.07], [0.63, 1.96, 14.05], [2.84, 1.16, 14.28], [2.86, 5.85, 14.3], [-1.1, 6.21, 15.19], [-0.13, 3.7, 15.47], [2.16, 4.05, 16.24], [3.86, 2.5, 16.47], [2.46, 0.73, 16.55], [0.0, 1.74, 16.62], [2.85, 6.22, 16.71], [4.58, 4.7, 16.97], [0.74, 4.98, 17.71], [1.72, 2.48, 17.98], [3.98, 2.8, 18.72], [5.68, 1.26, 18.89], [2.46, 5.73, 19.03], [1.83, 0.49, 19.12], [-1.4, 4.96, 19.25], [0.31, 3.44, 19.48], [2.56, 3.75, 20.2], [3.55, 1.24, 20.45], [-0.3, 1.54, 21.18], [1.42, 0.01, 21.43], [4.29, 4.5, 21.54], [1.82, 5.48, 21.62], [0.43, 3.7, 21.76], [2.13, 2.18, 21.93], [4.41, 2.53, 22.67], [5.39, 0.02, 22.94], [3.56, 6.25, 2.48], [2.58, 8.76, 2.75], [0.31, 8.41, 3.5], [-1.4, 9.93, 3.66], [-0.01, 11.71, 3.8], [2.45, 10.73, 3.88], [-0.41, 6.24, 4.0], [-2.13, 7.77, 4.24], [1.72, 7.48, 4.99], [0.74, 9.97, 5.24], [-1.52, 9.67, 5.95], [-3.23, 11.2, 6.16], [-0.0, 6.73, 6.31], [0.63, 11.96, 6.38], [3.85, 7.5, 6.53], [2.14, 9.02, 6.74], [-0.12, 8.72, 7.46], [-1.09, 11.21, 7.71], [2.76, 10.92, 8.44], [1.05, 12.45, 8.68], [-1.82, 7.95, 8.82], [0.63, 6.97, 8.9], [2.03, 8.76, 9.01], [0.32, 10.28, 9.19], [-1.96, 9.93, 9.93], [-2.92, 12.44, 10.19], [0.98, 12.15, 11.03], [1.05, 7.42, 11.12], [-1.19, 8.2, 11.39], [2.46, 9.28, 11.38], [0.27, 9.91, 11.41], [-1.32, 11.48, 11.49], [3.08, 7.56, 12.71], [2.35, 11.2, 12.71], [-1.32, 11.48, 13.93], [2.46, 9.28, 14.04], [0.27, 9.91, 14.01], [-1.19, 8.2, 14.03], [1.05, 7.42, 14.3], [0.98, 12.15, 14.39], [-2.92, 12.44, 15.24], [-1.96, 9.93, 15.49], [0.32, 10.28, 16.23], [2.03, 8.76, 16.41], [0.63, 6.98, 16.53], [-1.82, 7.95, 16.61], [1.05, 12.45, 16.74], [2.76, 10.92, 16.98], [-1.09, 11.21, 17.72], [-0.12, 8.72, 17.96], [2.14, 9.02, 18.69], [3.85, 7.5, 18.9], [0.63, 11.96, 19.04], [-0.0, 6.73, 19.11], [-3.23, 11.2, 19.26], [-1.52, 9.67, 19.47], [0.74, 9.97, 20.19], [1.72, 7.48, 20.44], [-2.13, 7.77, 21.18], [-0.41, 6.24, 21.42], [2.45, 10.73, 21.54], [-0.01, 11.71, 21.62], [-1.4, 9.93, 21.76], [0.31, 8.41, 21.92], [2.58, 8.76, 22.67], [3.56, 6.25, 22.94], [9.66, 6.25, 2.48], [8.69, 8.76, 2.76], [6.42, 8.41, 3.5], [4.7, 9.93, 3.66], [6.1, 11.71, 3.8], [8.56, 10.73, 3.88], [5.7, 6.24, 4.0], [3.97, 7.77, 4.24], [7.83, 7.48, 4.99], [6.85, 9.97, 5.24], [4.59, 9.66, 5.94], [2.88, 11.19, 6.16], [6.11, 6.73, 6.31], [6.73, 11.96, 6.38], [9.96, 7.5, 6.52], [8.26, 9.03, 6.75], [6.0, 8.72, 7.45], [5.02, 11.21, 7.7], [8.87, 10.93, 8.46], [7.14, 12.45, 8.7], [4.29, 7.95, 8.81], [6.76, 6.98, 8.88], [8.14, 8.76, 9.03], [6.42, 10.28, 9.2], [4.14, 9.93, 9.93], [3.17, 12.45, 10.2], [7.05, 12.09, 11.05], [7.14, 7.46, 11.16], [4.87, 8.22, 11.35], [8.58, 9.24, 11.41], [6.35, 9.9, 11.41], [4.63, 11.44, 11.58], [9.33, 7.47, 12.71], [8.45, 11.16, 12.71], [4.63, 11.44, 13.85], [8.58, 9.24, 14.01], [6.35, 9.9, 14.02], [4.87, 8.22, 14.07], [7.14, 7.46, 14.26], [7.05, 12.09, 14.38], [3.17, 12.45, 15.22], [4.14, 9.93, 15.5], [6.42, 10.28, 16.22], [8.14, 8.76, 16.39], [6.76, 6.98, 16.54], [4.29, 7.95, 16.61], [7.14, 12.45, 16.72], [8.87, 10.93, 16.96], [5.02, 11.21, 17.72], [6.0, 8.72, 17.97], [8.26, 9.03, 18.68], [9.96, 7.5, 18.9], [6.73, 11.96, 19.04], [6.11, 6.73, 19.11], [2.88, 11.2, 19.26], [4.59, 9.66, 19.48], [6.85, 9.97, 20.19], [7.83, 7.48, 20.44], [3.97, 7.77, 21.18], [5.7, 6.24, 21.42], [8.56, 10.73, 21.54], [6.1, 11.71, 21.62], [4.7, 9.93, 21.76], [6.42, 8.41, 21.92], [8.69, 8.76, 22.67], [9.66, 6.25, 22.94], [4.61, 3.91, 12.71]], "top_of_the_easiest_route_A": [[-0.79, 5.01, 0.0], [0.1, 1.31, 0.0], [3.91, 1.01, 1.13], [-0.04, 3.24, 1.3], [2.18, 2.55, 1.3], [3.63, 4.26, 1.33], [1.4, 5.04, 1.55], [1.5, 0.35, 1.65], [1.5, 0.35, 23.77], [1.4, 5.04, 23.87], [3.63, 4.26, 24.09], [-0.04, 3.24, 24.12], [2.18, 2.55, 24.12], [3.91, 1.01, 24.29], [-2.62, 11.25, 0.0], [-1.73, 7.55, 0.0], [2.08, 7.24, 1.13], [-1.87, 9.48, 1.3], [0.35, 8.78, 1.3], [1.79, 10.5, 1.33], [-0.43, 11.27, 1.55], [-0.33, 6.58, 1.65], [-0.33, 6.58, 23.77], [-0.43, 11.27, 23.87], [1.79, 10.5, 24.09], [-1.87, 9.48, 24.12], [0.35, 8.78, 24.12], [2.08, 7.24, 24.29], [3.48, 11.25, 0.0], [4.38, 7.55, 0.0], [8.19, 7.24, 1.13], [4.24, 9.48, 1.3], [6.46, 8.78, 1.3], [7.9, 10.5, 1.33], [5.68, 11.27, 1.55], [5.78, 6.58, 1.65], [5.78, 6.58, 23.77], [5.68, 11.27, 23.87], [7.9, 10.5, 24.09], [4.24, 9.48, 24.12], [6.46, 8.78, 24.12], [8.19, 7.24, 24.29], [5.39, 0.02, 2.48], [4.41, 2.53, 2.75], [2.14, 2.17, 3.5], [0.43, 3.69, 3.65], [1.83, 5.48, 3.8], [4.29, 4.5, 3.88], [1.43, 0.01, 3.99], [-0.29, 1.53, 4.23], [3.56, 1.25, 4.99], [2.58, 3.74, 5.23], [0.31, 3.42, 5.92], [-1.39, 4.96, 6.13], [1.84, 0.48, 6.3], [2.47, 5.74, 6.35], [5.69, 1.27, 6.5], [3.99, 2.8, 6.75], [1.73, 2.48, 7.42], [0.72, 5.0, 7.64], [4.62, 4.7, 8.45], [2.9, 6.24, 8.64], [0.02, 1.71, 8.79], [2.49, 0.76, 8.88], [3.87, 2.56, 9.03], [2.15, 4.1, 9.08], [-0.09, 3.71, 9.88], [-1.08, 6.27, 9.98], [2.82, 5.82, 10.97], [2.95, 1.1, 11.14], [0.73, 1.89, 11.26], [4.42, 2.92, 11.43], [2.35, 3.52, 11.11], [-0.04, 5.27, 11.58], [5.11, 1.18, 12.74], [4.22, 4.9, 12.7], [0.29, 5.27, 14.0], [4.35, 2.97, 14.01], [2.2, 3.6, 14.31], [0.68, 1.9, 14.14], [2.88, 1.15, 14.27], [2.81, 5.84, 14.41], [-1.16, 6.23, 15.3], [-0.12, 3.68, 15.53], [2.16, 4.07, 16.38], [3.85, 2.54, 16.4], [2.47, 0.75, 16.54], [0.0, 1.69, 16.64], [2.87, 6.23, 16.76], [4.6, 4.7, 16.98], [0.71, 4.99, 17.77], [1.7, 2.47, 18.01], [3.97, 2.79, 18.68], [5.67, 1.26, 18.92], [2.46, 5.74, 19.06], [1.82, 0.48, 19.13], [-1.41, 4.96, 19.28], [0.29, 3.42, 19.5], [2.56, 3.74, 20.2], [3.54, 1.24, 20.44], [-0.3, 1.53, 21.19], [1.42, 0.0, 21.43], [4.28, 4.5, 21.54], [1.82, 5.48, 21.63], [0.43, 3.69, 21.77], [2.14, 2.17, 21.93], [4.41, 2.53, 22.67], [5.38, 0.01, 22.94], [3.56, 6.25, 2.48], [2.59, 8.76, 2.75], [0.31, 8.41, 3.49], [-1.4, 9.93, 3.66], [-0.0, 11.71, 3.8], [2.46, 10.73, 3.88], [-0.41, 6.24, 3.98], [-2.13, 7.77, 4.23], [1.74, 7.49, 4.96], [0.75, 9.97, 5.22], [-1.51, 9.68, 5.93], [-3.21, 11.2, 6.16], [-0.0, 6.75, 6.26], [0.64, 11.96, 6.38], [3.88, 7.5, 6.52], [2.16, 9.02, 6.73], [-0.09, 8.75, 7.42], [-1.07, 11.21, 7.71], [2.78, 10.9, 8.44], [1.06, 12.43, 8.7], [-1.85, 8.02, 8.74], [0.68, 7.0, 8.8], [2.06, 8.75, 9.02], [0.34, 10.27, 9.2], [-1.92, 9.94, 9.95], [-2.89, 12.44, 10.22], [1.0, 12.09, 11.06], [1.04, 7.3, 11.14], [-1.15, 8.15, 11.34], [2.5, 9.15, 11.4], [0.3, 9.87, 11.4], [-1.41, 11.45, 11.58], [3.26, 7.38, 12.7], [2.37, 11.1, 12.7], [-1.43, 11.43, 13.85], [2.51, 9.17, 14.0], [0.3, 9.88, 14.02], [-1.17, 8.19, 14.07], [1.06, 7.38, 14.29], [0.99, 12.09, 14.35], [-2.91, 12.43, 15.21], [-1.95, 9.93, 15.48], [0.32, 10.26, 16.22], [2.03, 8.74, 16.39], [0.63, 6.98, 16.57], [-1.86, 7.98, 16.64], [1.03, 12.42, 16.72], [2.76, 10.89, 16.98], [-1.09, 11.2, 17.72], [-0.12, 8.72, 17.98], [2.14, 9.01, 18.68], [3.86, 7.49, 18.9], [0.63, 11.95, 19.04], [-0.02, 6.74, 19.14], [-3.22, 11.19, 19.27], [-1.52, 9.66, 19.48], [0.74, 9.96, 20.19], [1.72, 7.48, 20.45], [-2.14, 7.77, 21.19], [-0.42, 6.24, 21.44], [2.45, 10.72, 21.54], [-0.01, 11.7, 21.62], [-1.41, 9.93, 21.76], [0.3, 8.41, 21.93], [2.58, 8.76, 22.67], [3.56, 6.25, 22.94], [9.67, 6.25, 2.48], [8.69, 8.76, 2.75], [6.42, 8.41, 3.5], [4.71, 9.93, 3.66], [6.1, 11.72, 3.8], [8.56, 10.73, 3.86], [5.71, 6.24, 4.0], [3.99, 7.78, 4.24], [7.84, 7.48, 4.98], [6.86, 9.97, 5.23], [4.61, 9.66, 5.95], [2.9, 11.19, 6.16], [6.13, 6.73, 6.31], [6.75, 11.96, 6.39], [9.97, 7.49, 6.51], [8.26, 9.02, 6.73], [6.02, 8.72, 7.46], [5.03, 11.21, 7.72], [8.86, 10.9, 8.4], [7.15, 12.45, 8.7], [4.32, 7.96, 8.82], [6.78, 6.98, 8.9], [8.16, 8.76, 9.02], [6.45, 10.28, 9.21], [4.17, 9.91, 9.96], [3.22, 12.38, 10.18], [7.16, 12.07, 11.07], [7.22, 7.41, 11.15], [4.98, 8.18, 11.38], [8.68, 9.24, 11.42], [6.45, 9.88, 11.41], [4.7, 11.42, 11.57], [9.44, 7.44, 12.7], [8.47, 11.11, 12.89], [4.64, 11.42, 13.84], [8.63, 9.14, 14.06], [6.4, 9.88, 14.03], [4.95, 8.16, 14.04], [7.18, 7.39, 14.3], [7.03, 12.1, 14.42], [3.2, 12.39, 15.25], [4.16, 9.9, 15.47], [6.42, 10.26, 16.24], [8.14, 8.74, 16.42], [6.75, 6.96, 16.54], [4.29, 7.95, 16.61], [7.12, 12.44, 16.76], [8.85, 10.9, 17.0], [5.0, 11.2, 17.71], [6.0, 8.71, 17.97], [8.25, 9.02, 18.7], [9.95, 7.48, 18.91], [6.72, 11.96, 19.05], [6.11, 6.72, 19.12], [2.88, 11.18, 19.26], [4.59, 9.66, 19.48], [6.84, 9.97, 20.2], [7.83, 7.47, 20.45], [3.98, 7.76, 21.18], [5.7, 6.24, 21.43], [8.56, 10.73, 21.55], [6.1, 11.71, 21.62], [4.7, 9.92, 21.76], [6.41, 8.4, 21.93], [8.69, 8.76, 22.67], [9.66, 6.24, 22.94], [1.05, 4.17, 12.57]]}, "notes_on_the_results": {"doubts": ["For F as an interstitial, at the boundary: its lowest form also has Ni of the clean cell over 0.7 Å from any site, as when the guest pushes an atom aside or takes its place. Its routes don't pass that form, so its barriers assume equilibrium between the forms, and leaving it may take more.", "For F as an interstitial, in the perfect crystal: its route in any direction passes a form with an atom on another element's site, and such routes weren't sought systematically.", "For F as an interstitial, in the perfect crystal: its lowest form also has Si of the clean cell over 0.7 Å from any site, as when the guest pushes an atom aside or takes its place. Its routes don't pass that form, so its barriers assume equilibrium between the forms, and leaving it may take more."]}, "run_times": ["search for forms and paths on the learned potential PET-MAD (241 atoms): 17,574 s on 16 vCPUs (AMD EPYC).", "r²SCAN relaxations of forms, paths and saddles in the DFT code, 10 runs (241 atoms): 37 to 253 s each on one H100.", "force constants on the learned potential PET-MAD, from which DFT's optimiser starts, 6 runs (241 atoms): 94 to 358 s each on 8 vCPUs (AMD EPYC, Intel Xeon).", "search for forms and paths on the learned potential PET-MAD, 14 runs (97 to 241 atoms): 2 to 2,988 s each on 8 vCPUs (AMD EPYC, Intel Xeon).", "r²SCAN single point, with a search for lower electronic states, in the DFT code, 9 runs (240 to 241 atoms): 73 to 101 s each on one H100.", "PBEsol stresses of the perfect crystal, for its lattice, in the DFT code (8 atoms): 54 s on 16 vCPUs (AMD EPYC).", "PBEsol single point, with a search for lower electronic states, in the DFT code, 2 runs (241 atoms): 38 to 39 s each on one H100.", "RPBE stresses of the perfect crystal, for its lattice, in the DFT code (8 atoms): 49 s on 16 vCPUs (AMD EPYC).", "RPBE single point, with a search for lower electronic states, in the DFT code, 2 runs (241 atoms): 43 to 46 s each on one H100.", "PBEsol single point, with a search for lower electronic states, in the DFT code (240 atoms): 498 s on 32 vCPUs (AMD EPYC).", "RPBE single point, with a search for lower electronic states, in the DFT code (240 atoms): 659 s on 32 vCPUs (AMD EPYC).", "r²SCAN relaxations of forms, paths and saddles in the DFT code, 9 runs (97 atoms): 160 to 1,839 s each on 8 vCPUs (AMD EPYC, AMD EPYC 9755).", "r²SCAN single point, with a search for lower electronic states, in the DFT code, 6 runs (96 to 97 atoms): 501 to 765 s each on 8 vCPUs (AMD EPYC, Intel Xeon).", "PBEsol single point, with a search for lower electronic states, in the DFT code, 3 runs (96 to 97 atoms): 267 to 351 s each on 8 vCPUs (AMD EPYC, AMD EPYC 9755, Intel Xeon).", "RPBE single point, with a search for lower electronic states, in the DFT code, 3 runs (96 to 97 atoms): 281 to 460 s each on 8 vCPUs (AMD EPYC, AMD EPYC 9755)."]}